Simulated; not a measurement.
{"formula": "C13H17BrClNO2", "space_group": "P2_1", "property": "relaxed structure and formation energy", "method": {"name": "r²SCAN+rVV10", "program": "dft", "known_error": "On molecular and organic crystals with hydrogen in our tests, none with a Hubbard U, it put 14 formation energies 0.1 eV per atom below their measured enthalpies, and made volumes 5% too small, on average. Its competing phases and elements may have used any of our builds. Put on one zero, their energies agreed within 0.13 meV per atom in nine of ten, but about one magnetic run in fifty ended in another state."}, "notes": ["The hull is built from a list of measured and predicted phases of these elements, in the same method. Most of those were relaxed by a learned potential and then loosely by DFT, which in a few left the potential's cell as it was.", "The formation energy leaves out zero-point energy, which matters with so much hydrogen.", "The cohesive energy is relative to free atoms, and not to free molecules.", "An organic compound can lie far above the hull and still keep, since its bonds change only over high barriers.", "The groups are judged by their atoms' distances, and leave out bonds to metals.", "A label such as C1 counts that element's sites, in the structure's order.", "The formation energy is relative to graphite, H₂ molecules, O₂ molecules, N₂ molecules, solid Br₂ and Cl₂ molecules.", "Our list of phases has no other structure of this formula, so none was compared.", "In a crystal of molecules, the gap in r²SCAN+rVV10 was typically 35 to 45% narrower than by G₀W₀ in our tests."], "structure": {"cell": {"a": 8.766, "b": 4.691, "c": 16.423, "beta": 89.34}, "sites": [["C", "2a", 0.0339, -0.0023, 0.2149], ["C", "2a", 0.04, 0.4307, 0.866], ["C", "2a", 0.0807, 0.7364, 0.6543], ["C", "2a", 0.1037, 0.5946, 0.7363], ["C", "2a", 0.1462, 0.6934, 0.5077], ["C", "2a", 0.1653, 0.6591, 0.8723], ["C", "2a", 0.196, 0.6262, 0.5908], ["C", "2a", 0.322, 0.5625, 0.9013], ["C", "2a", 0.3895, 0.2122, 0.3878], ["C", "2a", 0.4126, 0.3598, 0.8467], ["C", "2a", 0.4383, 0.3822, 0.6951], ["C", "2a", 0.4576, 0.5, 0.7681], ["C", "2a", 0.4655, 0.5387, 0.6162], ["H", "2a", 0.0342, 0.1924, 0.367], ["H", "2a", 0.0394, 0.9328, 0.0826], ["H", "2a", 0.0892, 0.2177, 0.8607], ["H", "2a", 0.0914, 0.9673, 0.6596], ["H", "2a", 0.0946, 0.8203, 0.2422], ["H", "2a", 0.1273, 0.8323, 0.9124], ["H", "2a", 0.1711, 0.3988, 0.727], ["H", "2a", 0.1996, 0.3923, 0.5942], ["H", "2a", 0.2916, 0.0742, 0.3781], ["H", "2a", 0.3484, 0.1648, 0.8346], ["H", "2a", 0.3911, 0.7496, 0.915], ["H", "2a", 0.3775, 0.3124, 0.4474], ["H", "2a", 0.3893, 0.3795, 0.3417], ["H", "2a", 0.3905, 0.1686, 0.6909], ["H", "2a", 0.4647, 0.3849, 0.5659], ["H", "2a", 0.5151, 0.2993, 0.8803], ["H", "2a", 0.5051, 0.7133, 0.7728], ["O", "2a", 0.1831, 0.7769, 0.7914], ["O", "2a", 0.3428, 0.7446, 0.6023], ["N", "2a", 0.1081, 0.7434, 0.4422], ["Br", "2a", 0.289, 0.3891, 0.0102], ["Cl", "2a", 0.1715, 0.2839, 0.2038]], "relaxed_in": "r²SCAN+rVV10", "before_relaxation": {"source": "a measured one from the Crystallography Open Database", "space_group": "P2_1", "cell": {"a": 8.874, "b": 4.83, "c": 16.631, "beta": 90.27}, "sites": [["C", "2a", 0.0377, 0, 0.2118], ["C", "2a", 0.0381, 0.4378, 0.8684], ["C", "2a", 0.0743, 0.7129, 0.6565], ["C", "2a", 0.0971, 0.5796, 0.7387], ["C", "2a", 0.1438, 0.6781, 0.5123], ["C", "2a", 0.1656, 0.6516, 0.8724], ["C", "2a", 0.1892, 0.6046, 0.5959], ["C", "2a", 0.3207, 0.5517, 0.9014], ["C", "2a", 0.4007, 0.1747, 0.385], ["C", "2a", 0.4051, 0.3436, 0.8492], ["C", "2a", 0.4302, 0.3589, 0.6996], ["C", "2a", 0.4512, 0.4718, 0.7707], ["C", "2a", 0.4536, 0.5109, 0.6211], ["H", "2a", 0.0288, 0.1725, 0.3632], ["H", "2a", 0.0331, 0.9621, 0.0865], ["H", "2a", 0.0784, 0.2467, 0.8696], ["H", "2a", 0.0847, 0.9163, 0.6615], ["H", "2a", 0.0885, 0.8319, 0.2342], ["H", "2a", 0.1327, 0.8069, 0.908], ["H", "2a", 0.1583, 0.4082, 0.7304], ["H", "2a", 0.1945, 0.3984, 0.6005], ["H", "2a", 0.3147, 0.0491, 0.3789], ["H", "2a", 0.3397, 0.1815, 0.8387], ["H", "2a", 0.3865, 0.7184, 0.9077], ["H", "2a", 0.3959, 0.2658, 0.4376], ["H", "2a", 0.3975, 0.3149, 0.3424], ["H", "2a", 0.3986, 0.1711, 0.6973], ["H", "2a", 0.4488, 0.3748, 0.5758], ["H", "2a", 0.4959, 0.2781, 0.8784], ["H", "2a", 0.499, 0.6477, 0.7727], ["O", "2a", 0.1818, 0.7583, 0.7915], ["O", "2a", 0.3348, 0.7156, 0.6102], ["N", "2a", 0.1103, 0.7285, 0.4476], ["Br", "2a", 0.2886, 0.3939, 0.0095], ["Cl", "2a", 0.1678, 0.2853, 0.2031]]}}, "values": {"formation_energy_eV_per_atom": -0.145, "energy_above_hull_meV_per_atom": 264, "cohesive_energy_eV_per_atom": 4.52, "band_gap_eV": 4.5, "gap_is_direct": false, "least_direct_gap_eV": 4.55, "density_g_per_cm3": 1.65, "volume_Å3_per_atom": 9.65, "magnetic_order": "none", "covalent_groups_of_non_metals_per_formula_unit": {"C13H17BrClNO2": 1}, "dimensions_of_bonding": 0, "is_polar": true, "nearest_neighbours_Å": {"C–H": 1.09, "C–N": 1.15, "C–O": 1.42, "C–Cl": 1.81, "C–Br": 1.98}, "neighbours": {"C1": "1 H at 1.09 Å, 2 C at 1.51 and 1.52 Å (C–C–C 100°) and 1 Cl at 1.81 Å", "C2, C3 and C10": "2 H at 1.09 to 1.10 Å (107 to 109° apart) and 2 C at 1.50 to 1.54 Å (C–C–C 103 to 111°)", "C4, C6, C7 and C13": "1 H at 1.10 Å, 1 O at 1.42 to 1.47 Å and 2 C at 1.47 to 1.54 Å", "C5": "1 N at 1.15 Å and 1 C at 1.47 Å (N–C–C 179°)", "C8": "1 H at 1.09 Å, 2 C at 1.52 and 1.53 Å (C–C–C 118°) and 1 Br at 1.98 Å", "C9": "3 H at 1.09 Å and 1 C at 1.51 Å", "C11 and C12": "1 H at 1.09 Å and 2 C (1 at 1.33 and 1 at 1.50 to 1.51 Å) (C–C–C 123 to 124°)", "H1, H2, H3, H4, H5, H6, H7, H8, H9, H10, H11, H12, H13, H14, H15, H16 and H17": "1 C at 1.09 to 1.10 Å", "O1 and O2": "2 C at 1.42 to 1.47 Å (108 to 116° apart)", "N": "1 C at 1.15 Å", "Br": "1 C at 1.98 Å", "Cl": "1 C at 1.81 Å"}, "lowest_mixture_of_other_formulas": [{"formula": "C", "share_of_atoms": 0.314}, {"formula": "CH4", "space_group": "I-43m", "share_of_atoms": 0.286, "formation_energy_eV_per_atom": -0.258, "structure_is_from": "the Materials Project"}, {"formula": "NH4Br", "space_group": "P-43m", "share_of_atoms": 0.171, "formation_energy_eV_per_atom": -0.6, "structure_is_from": "the Materials Project"}, {"formula": "(H3O)Cl·2H2O", "space_group": "Cc", "share_of_atoms": 0.157, "formation_energy_eV_per_atom": -1.036, "structure_is_from": "the Materials Project"}, {"formula": "(H3O)Cl", "space_group": "R3m", "share_of_atoms": 0.071, "formation_energy_eV_per_atom": -0.969, "structure_is_from": "the Materials Project"}], "energy_above_that_mixture_meV_per_atom": 264}, "measured": ["Measured at 173 K: a = 8.874 Å, b = 4.830 Å, c = 16.631 Å and β = 90.27° (Clarke et al., The Journal of organic chemistry, 2016; COD 4037330). The relaxed volume is 5.3% smaller. In the measured cell, the relaxed fractional coordinates put every atom but H within 0.17 Å of its measured place, and every H within 0.28 Å. A measured place of H is often rough, above all where it was found with X-rays, which hardly see H and put it too near the atom that it is bonded to."], "notes_on_the_results": {"notes": ["DFT reaches this structure both by itself and after a learned potential has taken the relaxation's first steps. No distortion of lower symmetry was looked for, except any that an order of spins or orbitals brings, so the crystal may be unstable against one.", "Its volume ends 5% smaller than in the measured structure from which it began. The calculation leaves out thermal and zero-point expansion.", "The strongest bonds, judged by their lengths, form separate C₁₃H₁₇O₂NBrCl groups, and the shortest contact between those is H–H at 2.03 Å. Between atoms other than H it is C–N at 3.17 Å.", "No moments survive from a start with parallel spins.", "The band gap is indirect, from a point near k = (0, 0.29, 0.5) to the zone-boundary point k = (0.5, 0, 0). The least direct gap lies at the zone-boundary point k = (0.5, 0, 0). Here k is in the reciprocal axes of the conventional cell."]}, "run_times": {"relaxation_and_ground_state": ["The learned potential PET-MAD, first guess at the structure, which DFT may not use (70 atoms): 74 s on 4 vCPUs (AMD EPYC).", "r²SCAN+rVV10 single point, 2 runs (70 atoms, 12 k-points, spin-polarised): 21 s each on 16 vCPUs (AMD EPYC).", "r²SCAN+rVV10 relaxation, 3 runs (70 atoms): from 28 s (8 k-points, 12 steps) to 44 s (12 k-points, 15 steps) on 16 vCPUs (AMD EPYC), summing to 1.8 min.", "r²SCAN+rVV10 single point with band energies, 2 runs (70 atoms, 16 k-points): 24 s (bands at 25 k-points) and 30 s (bands at 54 k-points) on 16 vCPUs (AMD EPYC).", "Together these used 60 vCPU-minutes."]}}